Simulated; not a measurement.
{"formula": "Y2P", "space_group": "R-3m", "property": "plasma frequency and Fermi velocity", "method": {"name": "r²SCAN+rVV10", "program": "The DFT code and BoltzTraP2 26.3.1", "known_error": "In our tests on 28 metals, its plasma frequencies missed the measured ones by 13% in the median and were mostly too high, most of all in the magnets Fe and FeSn, at 1.7 and 2.6 times the measured."}, "notes": ["BoltzTraP2 interpolated the bands from 338 irreducible k-points. The sums over the Fermi surface are at 300 K, without spin–orbit coupling. The plasma frequency is Drude's, unscreened. All electrons are taken to have one mean free path λ, which isn't calculated. Correlations that make electrons heavier are left out.", "These are the figures of the magnetic order that is given, and can change much with that order."], "structure": {"cell": {"a": 3.913, "c": 18.639}, "sites": [["Y", "6c", 0, 0, 0.2488], ["P", "3a", 0, 0, 0]], "relaxed_in": "r²SCAN+rVV10", "starting_structure": "a calculated one from the Alexandria database"}, "values": {"plasma_frequency_eV": 2.91, "rms_fermi_velocity_1e5_m_per_s": 4.06, "resistivity_times_mean_free_path_1e-16_ohm_m2": 24.0, "lowest_plasma_frequency_eV": 1.38, "highest_plasma_frequency_eV": 3.43, "resistivity_times_mean_free_path_along_best_axis_1e-16_ohm_m2": 17.3, "resistivity_times_mean_free_path_along_worst_axis_1e-16_ohm_m2": 107}, "ground_state": {"method": "r²SCAN+rVV10", "program": "dft", "energy_above_hull_meV_per_atom": null, "magnetic_order": "antiferromagnetic"}, "notes_on_the_results": {"notes": ["The plasma frequency is 3.43 eV in the ab plane and 1.38 along c, with a root mean square of 2.91. On their own k-mesh, these sums have 0.54 states per eV and atom at the Fermi level.", "The resistivity times λ is 17.3 × 10⁻¹⁶ Ω m² in the ab plane and 107 along c, with a harmonic mean of 24.0.", "The remaining notes are on the crystal's structure and ground state.", "The spin density's absolute value adds up to 0.37 μB per formula unit, and the moments within atomic spheres, without their signs, to 0.07. Before it's relaxed, this state lies 2.0 meV per atom below the one without spin, and 2.1 on a finer k-mesh. Another pattern of the spins is too close in energy to rank, so the pattern is in doubt, and with it the bands near the Fermi level. DFT often gives a metal weak moments that the real one lacks, so this one's may not be real.", "The lowest ferromagnetic state lies 1.7 meV per atom above this one, with the full k-points and before either is relaxed.", "The energy above the hull has no value, since the competing phases weren't searched for spins that no one atom holds, which could lower them too. The crystal's state without spin lies at least 67 meV per atom above the hull, by our list of measured and predicted phases in the same method, and perhaps much more."]}, "run_times": {"this_property": ["r²SCAN+rVV10 single point with band energies, 5 runs (6 atoms, 1,568 k-points, spin-polarised): from 59 s (bands at 49 k-points) to 1.7 min (bands at 320 k-points) on 4 vCPUs (Intel Xeon), summing to 6.5 min.", "BoltzTraP2, band interpolation and Boltzmann transport, 3 runs (6 atoms, 10 bands): from 6 s (49 irreducible k-points) to 8 s (338 irreducible k-points) on 4 vCPUs (Intel Xeon), summing to 20 s.", "Together these used 27 vCPU-minutes."]}}